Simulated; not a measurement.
{"formula": "In5Br4Cl", "space_group": "R-3m", "property": "orbital make-up of the electronic states", "method": {"name": "r²SCAN+rVV10, with Löwdin's projections of the states", "program": "our DFT code", "known_error": "In our tests on 61 crystals, our DFT code and VASP agreed within 0.05 eV on a centre and 1 point on a share nine times in ten, but another choice of orbitals often changes a share by 10 to 60% of itself, and typically moves a centre by 0.1 eV, or by 0.3 for an early metal's d and 0.7 for a metal's p."}, "notes": ["Our DFT code projects the states on free atoms' orbitals, made orthogonal by Löwdin's method, and our own script averages over energy, so counts and shares are approximate.", "A shell's centre is the mean energy of the middle 80% of its filled states, over all its element's atoms, and its marks are the means around their 10% and 90% points. Its count includes its share of the bonds, so a formally empty shell has one too.", "Energies are from the valence-band top, and states are counted down to −17 eV. A shell may have gaps between its marks, so its centre is a mean and needn't be a level. Weight in a distant band can pull a mark far out, and the centre too.", "The shares of the highest filled and the lowest empty state are means over any states that are degenerate with them. Those within 0.3 eV can differ, since a flatter band nearby can outweigh that state.", "The rest of the states lies in shells that aren't named, such as most elements' outer s, or in no orbital, as between the atoms.", "These states are calculated without spin–orbit coupling, which would split Br 4p and In 5p.", "The remaining notes are on the crystal's structure and ground state.", "The gap of a halide in r²SCAN+rVV10 is typically 25 to 35% too narrow, by our tests."], "values": {"filled_shells": {"In 5s": {"electrons_per_atom": 1.9, "centre_eV": -3.18, "lower_mark_eV": -5.4, "upper_mark_eV": -0.8}, "In 5p": {"electrons_per_atom": 0.8, "centre_eV": null, "lower_mark_eV": null, "upper_mark_eV": -1.8}, "Br 4p": {"electrons_per_atom": 5.3, "centre_eV": -3.33, "lower_mark_eV": -5.0, "upper_mark_eV": -1.5}, "Cl 3p": {"electrons_per_atom": 5.4, "centre_eV": -3.72, "lower_mark_eV": -5.2, "upper_mark_eV": -1.8}}, "shares_within_0.3_eV_of_the_valence_band_top_percent": {"In 5s": 50, "Br 4p": 37, "Cl 3p": 8, "In 5p": 4, "the rest": 1}, "shares_within_0.3_eV_of_the_conduction_band_bottom_percent": {"In 5p": 82, "Br 4p": 2, "In 5s": 2, "the rest": 14}, "shares_of_the_highest_filled_state_percent": {"In 5s": 51, "Br 4p": 38, "Cl 3p": 10}, "shares_of_the_lowest_empty_state_percent": {"In 5p": 85, "the rest": 15}}, "structure": {"cell": {"a": 4.644, "c": 55.133}, "sites": [["In", "3a", 0, 0, 0], ["In", "6c", 0, 0, 0.1969], ["In", "6c", 0, 0, 0.4016], ["Br", "6c", 0, 0, 0.1024], ["Br", "6c", 0, 0, 0.2992], ["Cl", "3b", 0, 0, 0.5]], "relaxed_in": "r²SCAN+rVV10", "starting_structure": "a calculated one from the Alexandria database"}, "ground_state": {"method": "r²SCAN+rVV10", "program": "our DFT code", "energy_above_hull_meV_per_atom": 80, "magnetic_order": "none"}, "notes_on_the_results": {"notes": ["Part of In 5p lies far down, among the s bands, which pull its lower mark down to −15.5 eV, and can pull its centre too, which comes out at −5.10 eV, so neither is given as a value."]}, "run_times": {"this_property": ["Our DFT code, r²SCAN+rVV10 single point with density of states (10 atoms, 6×6×6 k-mesh, 14×14×14 k-mesh for the density of states): 72 s on 16 vCPUs (Intel Xeon)."]}}